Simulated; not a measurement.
{"formula": "ZnZrN2", "space_group": "P3m1", "property": "large polarons", "method": {"name": "r²SCAN, by Fröhlich's model and Feynman's solution of it, from the band masses, the Born charges and the vibrations at Γ", "program": "dft", "known_error": "In our tests on six simple semiconductors and halides, the electrons' coupling lay within 20% of the value that follows from measurements in five (listed by Devreese, arXiv:cond-mat/0004497) and was half of it in CuCl (whose measured phonon we took from memory), and holes, edges of d or f bands and compounds of Pb, Bi or Po weren't tested."}, "notes": ["Masses are in electron masses, at the polar phonons' energy from each band edge, and α is the Fröhlich coupling. The model leaves out short-range forces, which can trap a carrier whatever its α.", "The remaining notes are on the crystal's structure and ground state.", "The gap in r²SCAN is typically 20 to 30% too narrow, by our tests."], "structure": {"cell": {"a": 3.279, "c": 5.275}, "sites": [["Zn", "1a", 0, 0, 0], ["Zr", "1b", "1/3", "2/3", 0.448], ["N", "1a", 0, 0, 0.6332], ["N", "1c", "2/3", "1/3", 0.1899]], "relaxed_in": "r²SCAN", "starting_structure": "a calculated one from the Materials Project"}, "values": {"electron_frohlich_coupling": 2.11, "electron_polaron_binding_meV": 159, "electron_polaron_mass_m_e": null, "hole_frohlich_coupling": 1.06, "hole_polaron_binding_meV": 79, "hole_polaron_mass_m_e": 0.78, "mean_longitudinal_polar_phonon_meV": 74}, "ground_state": {"method": "r²SCAN", "program": "dft", "energy_above_hull_meV_per_atom": 0, "magnetic_order": "none"}, "notes_on_the_results": {"notes": ["ε∞ is 7.94 and ε₀ is 36.6, and 1/ε∞ − 1/ε₀, as a mean over directions, is 0.0960. The longitudinal polar modes that screen most lie between 57 and 89 meV.", "Electrons, at L: the conductivity mass is 1.6, and α uses ⟨√m⟩² = 2.6. Summed over the polar modes, α is 2.11, and with a mean phonon of 74 meV the length √(ħ/2mω) is 4.4 Å. The polaron is bound by 159 meV, and its mass is 3.0. With the band's anisotropy, the coupling adds to the polaron's mass, to first order, as α = 3.14 would in a round band. By direction and band, the masses run from about 0.80 to 30 or more, so one mass stands for them only roughly. So heavy a carrier, with so short a length, may really be a small polaron, which this model doesn't describe. Many carriers would lie further from the edge than the band was followed, so the conductivity mass and the polaron's mass are rough. The band is no ellipsoid, and by a rough estimate its warping could change the polaron's mass by over a fifth. So the polaron's mass counts as no value. By another interpolation of the bands, summed over the whole zone with any other valleys, the conductivity mass is about 1.4 instead.", "Holes, at Γ: the conductivity mass is 0.64, and α uses ⟨√m⟩² = 0.65, over 2 bands. Summed over the polar modes, α is 1.06, and with a mean phonon of 74 meV the length √(ħ/2mω) is 8.9 Å. The polaron is bound by 78.8 meV, and its mass is 0.78. With the band's anisotropy, the coupling adds to the polaron's mass, to first order, as α = 1.17 would in a round band. By direction and band, the masses run from about 0.24 to 2.0 or more, so one mass stands for them only roughly.", "Each band within 0.12 eV of an edge is calculated out to 0.4 Å⁻¹ from it, and interpolated smoothly between the calculated directions. The conductivity mass is from the carriers' mean squared speed in those bands, by Boltzmann's weights. Their kT is set to two fifths of the phonons' energy, so that a parabolic band's current would be carried at that energy.", "For the coupling and the range of masses, a band is taken as a parabola in each direction, which understates α and the polaron's mass where it flattens further out. Where it doesn't reach the phonons' energy, the parabola is fitted where it comes nearest to that, and is rough. In the coupling, a split-off band counts by its Boltzmann factor at 300 K, or is left out if it's over 0.04 eV away and flat in some direction. A polaron's mass is the conductivity mass times the factor that Feynman's whole solution gives for the ellipsoid that best fits its band."]}, "run_times": {"this_property": ["r²SCAN DFPT Γ-point phonons, permittivity and Born charges with their ground state (4 atoms, 240 k-points, 960-point k-mesh for the field's response in a reduced basis): 3.8 min on 4 vCPUs (AMD EPYC).", "r²SCAN single point with band energies, 2 runs (4 atoms, 240 k-points): 3 s (bands at 56 k-points) and 7 s (bands at 98 k-points) on 4 vCPUs (AMD EPYC).", "Together these used 16 vCPU-minutes."]}}